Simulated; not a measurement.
{"material": "amorphous La₀.₈Ba₀.₂O₁.₄ on SiGe", "family": "amorphous insulators on silicon, germanium and other cubic channels", "design": {"channel": "SiGe", "host": "La", "guest": "Ba", "share": 0.2, "nitrogen": 0}, "what": "one periodic stack of amorphous La₀.₈Ba₀.₂O₁.₄ and SiGe(001), with two interfaces", "formula": "Ba9La36Ge44O79Si44", "method": "A stack is periodic, with two abrupt interfaces on SiGe(001), and has no native oxide, interlayer, hydrogen or fixed charge. The insulator has just enough extra anions to take the electrons of the faces' cut bonds. The channel is an unstrained, ordered cell of eight atoms, and not a random alloy. The insulator was melted and quenched between the faces by the learned potential PET-MAD, with every mass set to 25 u, under restraints that keep the channel whole, its back bonds free of anions, the anions apart and the film unpolarised. Then r²SCAN relaxed it for up to about eight steps at one k-point, with the channel's inner planes held, and lined up the two sides by the potentials at their atoms. The insulator's edges are medians over 6 cells of the glass alone, which PET-MAD quenched and r²SCAN relaxed. They are from PBE0 with 1/ε∞ of exact exchange, in one snapshot of PET-MAD's zero-point and 300 K vibrations. The channel's edges are HSE06's at r²SCAN's lattice, with the valence edge raised as spin–orbit coupling raises r²SCAN's. The code is our DFT code, but for the channel's lattice and spin–orbit shift and the glass's ε∞, which are VASP's.", "check_against_measurements": {"summary": "This method failed its check, against internal photoemission from one group on 12 channels and photoemission from seven groups on silicon. Between channels, a change in the insulator's conduction edge over the channel's valence edge was 0.68 eV off (root mean square), where 0.5 was allowed and predicting no change gives 0.70. A change of insulator was 0.69 eV off for electrons, against 0.64, and 0.87 for holes, against 0.92. Without silica, both were about twice as far off as predicting no change. Against internal photoemission, the conduction edges of insulators other than silica lay 0.5 eV too low on silicon, on average, and 0.5 eV too high on germanium. Barriers for holes were 0.7 eV too high on average, and Al₂O₃'s and HfO₂'s on silicon 0.9 to 2.3 eV too high. Nine of the alloy channels weren't compared, SiGe among them. The channel's gap, which the barrier for electrons subtracts, is unchecked, as are the density, the permittivity and the bonds.", "properties": {}}, "caveats": ["The potential feels no long-range field, and it sets where the ions near the interface end up, and so the interface's dipole. Melting eight pairs again in r²SCAN moved their mean barriers by up to 0.7 eV, and the standard errors leave that out.", "A stack has a gap if r²SCAN gives it over 0.3 eV at its one k-point. The others are averaged in, and the mean is unsound if they are the majority.", "By our own rule, a cell is partly crystallised if its cations' strongest Bragg peak is over half a perfect crystal's. Glassy ones have 0.15 to 0.4 of it, and some lie between.", "The hybrid's gaps of these glasses can miss those of real films by about 2 eV either way. Silica's is 9.9 eV against a measured 8.9 (Afanas'ev and Stesmans, 2000)."], "this_stack": {"electron_barrier_ev": 1.878, "hole_barrier_ev": 1.992, "r2scan_gap_at_one_k_point_ev": 1.084}, "mean_of_all_stacks": {"electron_barrier_ev": 1.757, "hole_barrier_ev": 2.113, "percent_with_a_gap": 100.0}, "partly_crystallised": false, "strongest_bragg_peak_of_the_cations": 0.296, "mean_atom_of_the_channel_faces": {"bonds_to_insulator_anions": 2.0, "bonds_to_insulator_cations": 0.0, "bonds_along_the_face": 0.0, "share_with_under_four_bonds": 0.0}, "largest_force_left_ev_angstrom": 0.391, "quench_ps": 13.8, "structure_from_learned_potential": {"lattice_angstrom": [[11.106, 0.0, 0.0], [0.0, 11.106, 0.0], [0.0, 0.0, 34.915]], "sites_fractional": [["Si", 0.0168, 0.0189, 0.4002], ["Ge", 0.2447, 0.2251, 0.4003], ["Si", 0.9833, 0.4818, 0.4032], ["Ge", 0.279, 0.7706, 0.3958], ["Si", 0.4863, 0.9808, 0.3985], ["Ge", 0.7604, 0.2768, 0.4037], ["Si", 0.5211, 0.5251, 0.3941], ["Ge", 0.7417, 0.7214, 0.3985], ["Si", 0.1255, 0.376, 0.3635], ["Ge", 0.3836, 0.1192, 0.3577], ["Si", 0.1204, 0.8775, 0.3602], ["Ge", 0.3865, 0.631, 0.3544], ["Si", 0.6254, 0.3788, 0.3585], ["Ge", 0.876, 0.1284, 0.362], ["Si", 0.6266, 0.8719, 0.3606], ["Ge", 0.8846, 0.6146, 0.3583], ["Si", 0.0043, 0.2523, 0.3208], ["Ge", 0.246, 0.9999, 0.3185], ["Si", 0.0039, 0.7492, 0.3196], ["Ge", 0.2459, 0.5003, 0.3202], ["Si", 0.5049, 0.2507, 0.3191], ["Ge", 0.748, 0.0026, 0.3206], ["Si", 0.5096, 0.756, 0.3169], ["Ge", 0.7488, 0.5004, 0.3177], ["Si", 0.1223, 0.125, 0.2783], ["Ge", 0.3778, 0.375, 0.2783], ["Si", 0.1223, 0.625, 0.2783], ["Ge", 0.3778, 0.875, 0.2783], ["Si", 0.6223, 0.125, 0.2783], ["Ge", 0.8778, 0.375, 0.2783], ["Si", 0.6223, 0.625, 0.2783], ["Ge", 0.8778, 0.875, 0.2783], ["Si", 0.0027, 0.0, 0.2386], ["Ge", 0.2472, 0.25, 0.2386], ["Si", 0.0027, 0.5, 0.2386], ["Ge", 0.2472, 0.75, 0.2386], ["Si", 0.5027, 0.0, 0.2386], ["Ge", 0.7472, 0.25, 0.2386], ["Si", 0.5027, 0.5, 0.2386], ["Ge", 0.7472, 0.75, 0.2386], ["Si", 0.1223, 0.375, 0.1988], ["Ge", 0.3778, 0.125, 0.1988], ["Si", 0.1223, 0.875, 0.1988], ["Ge", 0.3778, 0.625, 0.1988], ["Si", 0.6223, 0.375, 0.1988], ["Ge", 0.8778, 0.125, 0.1988], ["Si", 0.6223, 0.875, 0.1988], ["Ge", 0.8778, 0.625, 0.1988], ["Si", 0.0027, 0.25, 0.159], ["Ge", 0.2472, 0.0, 0.159], ["Si", 0.0027, 0.75, 0.159], ["Ge", 0.2472, 0.5, 0.159], ["Si", 0.5027, 0.25, 0.159], ["Ge", 0.7472, 0.0, 0.159], ["Si", 0.5027, 0.75, 0.159], ["Ge", 0.7472, 0.5, 0.159], ["Si", 0.1223, 0.125, 0.1193], ["Ge", 0.3778, 0.375, 0.1193], ["Si", 0.1223, 0.625, 0.1193], ["Ge", 0.3778, 0.875, 0.1193], ["Si", 0.6223, 0.125, 0.1193], ["Ge", 0.8778, 0.375, 0.1193], ["Si", 0.6223, 0.625, 0.1193], ["Ge", 0.8778, 0.875, 0.1193], ["Si", 0.0022, 0.9983, 0.0794], ["Ge", 0.2488, 0.2456, 0.0799], ["Si", 0.0017, 0.5018, 0.0787], ["Ge", 0.2466, 0.7495, 0.078], ["Si", 0.5056, 0.9981, 0.0779], ["Ge", 0.7465, 0.248, 0.0776], ["Si", 0.5046, 0.4993, 0.0796], ["Ge", 0.7493, 0.7499, 0.0791], ["Si", 0.1175, 0.3667, 0.0413], ["Ge", 0.3792, 0.1222, 0.0387], ["Si", 0.1128, 0.8693, 0.0381], ["Ge", 0.3889, 0.63, 0.0396], ["Si", 0.6155, 0.3717, 0.0379], ["Ge", 0.8783, 0.1192, 0.0385], ["Si", 0.627, 0.873, 0.0376], ["Ge", 0.8841, 0.6332, 0.038], ["Si", 0.0217, 0.222, 0.0006], ["Ge", 0.2315, 0.0072, 0.0009], ["Si", 0.9779, 0.774, 0.9928], ["Ge", 0.2655, 0.4809, 0.0072], ["Si", 0.47, 0.2687, 0.9978], ["Ge", 0.765, 0.9834, 0.9953], ["Si", 0.5327, 0.7308, 0.9974], ["Ge", 0.7372, 0.5163, 0.0027], ["O", 0.5343, 0.6182, 0.8312], ["La", 0.946, 0.9301, 0.7931], ["O", 0.2162, 0.29, 0.547], ["O", 0.3114, 0.686, 0.5267], ["Ba", 0.6584, 0.0385, 0.741], ["La", 0.0797, 0.7645, 0.6714], ["O", 0.5333, 0.6951, 0.6029], ["O", 0.7337, 0.506, 0.6264], ["O", 0.6166, 0.1857, 0.6827], ["O", 0.0161, 0.55, 0.4427], ["O", 0.2909, 0.804, 0.6809], ["La", 0.5047, 0.455, 0.7752], ["O", 0.8872, 0.0901, 0.7462], ["Ba", 0.1746, 0.3069, 0.8062], ["Ba", 0.8039, 0.4418, 0.8409], ["O", 0.7238, 0.7934, 0.879], ["O", 0.8826, 0.3813, 0.4178], ["O", 0.6087, 0.4251, 0.9019], ["La", 0.7777, 0.0187, 0.878], ["O", 0.4265, 0.9766, 0.8038], ["La", 0.7184, 0.2783, 0.9332], ["O", 0.428, 0.8392, 0.8773], ["O", 0.9638, 0.2677, 0.961], ["O", 0.2086, 0.5407, 0.9645], ["O", 0.8417, 0.1771, 0.6021], ["La", 0.5878, 0.512, 0.5729], ["O", 0.9642, 0.7299, 0.8142], ["La", 0.3758, 0.3672, 0.9076], ["Ba", 0.2814, 0.0025, 0.6393], ["Ba", 0.0958, 0.1407, 0.4867], ["La", 0.2168, 0.5254, 0.5558], ["O", 0.1204, 0.1194, 0.4111], ["O", 0.8766, 0.8725, 0.9796], ["O", 0.4802, 0.7853, 0.9579], ["O", 0.025, 0.7357, 0.5229], ["O", 0.887, 0.2539, 0.5186], ["O", 0.5591, 0.8204, 0.7511], ["La", 0.176, 0.8424, 0.5541], ["La", 0.5793, 0.8262, 0.8202], ["La", 0.0216, 0.2658, 0.572], ["O", 0.3692, 0.3713, 0.986], ["O", 0.4992, 0.2471, 0.7667], ["O", 0.1647, 0.3535, 0.9], ["La", 0.0909, 0.6291, 0.7702], ["La", 0.3872, 0.254, 0.5808], ["Ba", 0.38, 0.612, 0.6507], ["O", 0.3713, 0.9581, 0.5639], ["O", 0.0859, 0.2688, 0.7285], ["O", 0.3239, 0.0587, 0.7125], ["O", 0.1273, 0.1271, 0.9864], ["La", 0.3923, 0.9936, 0.4902], ["O", 0.3935, 0.3606, 0.8417], ["O", 0.6277, 0.6261, 0.9821], ["O", 0.2643, 0.5075, 0.7862], ["La", 0.9054, 0.9724, 0.609], ["La", 0.8763, 0.3083, 0.7519], ["O", 0.532, 0.8366, 0.4987], ["O", 0.4954, 0.4707, 0.5091], ["La", 0.2469, 0.9251, 0.84], ["O", 0.1621, 0.6675, 0.6034], ["O", 0.0495, 0.8324, 0.737], ["O", 0.6989, 0.2633, 0.4505], ["O", 0.9865, 0.4276, 0.7926], ["La", 0.432, 0.2481, 0.6995], ["La", 0.0976, 0.0606, 0.7237], ["O", 0.0601, 0.9824, 0.6596], ["La", 0.8745, 0.4556, 0.4942], ["La", 0.707, 0.1753, 0.5458], ["La", 0.4925, 0.3054, 0.4682], ["La", 0.3592, 0.8693, 0.7427], ["O", 0.7343, 0.9769, 0.8125], ["O", 0.7693, 0.5493, 0.5406], ["O", 0.6039, 0.2962, 0.5885], ["O", 0.2984, 0.2241, 0.4487], ["O", 0.8106, 0.7579, 0.4425], ["O", 0.84, 0.2252, 0.8846], ["La", 0.0235, 0.4662, 0.9367], ["La", 0.4644, 0.9966, 0.9209], ["O", 0.0016, 0.4122, 0.618], ["La", 0.9103, 0.5918, 0.5902], ["O", 0.5374, 0.0462, 0.4366], ["O", 0.5029, 0.1604, 0.5183], ["O", 0.2698, 0.9534, 0.9547], ["O", 0.0363, 0.7181, 0.9545], ["La", 0.2672, 0.7299, 0.9368], ["O", 0.3847, 0.8851, 0.4158], ["O", 0.0964, 0.5776, 0.7032], ["O", 0.507, 0.2155, 0.9564], ["O", 0.5879, 0.1086, 0.8812], ["O", 0.7262, 0.9739, 0.5576], ["O", 0.1929, 0.9345, 0.4931], ["O", 0.9248, 0.5473, 0.8885], ["O", 0.9653, 0.9734, 0.4412], ["La", 0.4729, 0.1641, 0.8294], ["O", 0.4412, 0.4746, 0.4291], ["O", 0.3799, 0.4577, 0.5921], ["O", 0.8045, 0.4606, 0.9612], ["O", 0.2465, 0.7056, 0.4408], ["O", 0.8731, 0.3894, 0.6931], ["O", 0.3106, 0.2353, 0.6433], ["Ba", 0.7322, 0.9525, 0.4685], ["O", 0.7115, 0.4475, 0.7665], ["La", 0.4341, 0.6491, 0.4774], ["La", 0.7429, 0.3037, 0.6434], ["Ba", 0.7112, 0.5722, 0.7007], ["La", 0.9562, 0.7466, 0.88], ["O", 0.6173, 0.6207, 0.4145], ["La", 0.5922, 0.6352, 0.904], ["La", 0.0823, 0.3961, 0.677], ["O", 0.1352, 0.0377, 0.7921], ["O", 0.0133, 0.4659, 0.5402], ["O", 0.4939, 0.4671, 0.7075], ["O", 0.9111, 0.7694, 0.6272], ["O", 0.3888, 0.5784, 0.9058], ["O", 0.3224, 0.0967, 0.877], ["Ba", 0.0882, 0.1381, 0.9075], ["La", 0.5502, 0.8543, 0.5655], ["O", 0.2662, 0.7641, 0.7954], ["La", 0.0474, 0.7659, 0.462], ["La", 0.3252, 0.6125, 0.8406], ["O", 0.1788, 0.739, 0.8788], ["O", 0.715, 0.0413, 0.9512], ["O", 0.983, 0.9598, 0.8632], ["O", 0.0583, 0.0265, 0.5712]]}, "structure_after_r2scan": {"lattice_angstrom": [[11.106, 0.0, 0.0], [0.0, 11.106, 0.0], [0.0, 0.0, 34.915]], "sites_fractional": [["Si", 0.0175, 0.016, 0.3995], ["Ge", 0.2436, 0.2214, 0.3992], ["Si", 0.9851, 0.4825, 0.4015], ["Ge", 0.2775, 0.7737, 0.3916], ["Si", 0.4905, 0.9768, 0.3974], ["Ge", 0.758, 0.2814, 0.403], ["Si", 0.5206, 0.5248, 0.3917], ["Ge", 0.7429, 0.7199, 0.3973], ["Si", 0.1274, 0.3743, 0.3633], ["Ge", 0.3858, 0.1184, 0.3576], ["Si", 0.1198, 0.8791, 0.358], ["Ge", 0.3858, 0.6315, 0.3525], ["Si", 0.625, 0.3779, 0.357], ["Ge", 0.8735, 0.1283, 0.363], ["Si", 0.629, 0.8694, 0.3594], ["Ge", 0.8858, 0.6156, 0.3573], ["Si", 0.003, 0.2516, 0.3209], ["Ge", 0.2476, 0.0011, 0.3177], ["Si", 0.0033, 0.7495, 0.3184], ["Ge", 0.2456, 0.4988, 0.3193], ["Si", 0.5039, 0.25, 0.3183], ["Ge", 0.7487, 0.0026, 0.3201], ["Si", 0.51, 0.7558, 0.3159], ["Ge", 0.7497, 0.5003, 0.3169], ["Si", 0.1223, 0.125, 0.2783], ["Ge", 0.3778, 0.375, 0.2783], ["Si", 0.1223, 0.625, 0.2783], ["Ge", 0.3778, 0.875, 0.2783], ["Si", 0.6223, 0.125, 0.2783], ["Ge", 0.8778, 0.375, 0.2783], ["Si", 0.6223, 0.625, 0.2783], ["Ge", 0.8778, 0.875, 0.2783], ["Si", 0.0027, 0.0, 0.2386], ["Ge", 0.2472, 0.25, 0.2386], ["Si", 0.0027, 0.5, 0.2386], ["Ge", 0.2472, 0.75, 0.2386], ["Si", 0.5027, 0.0, 0.2386], ["Ge", 0.7472, 0.25, 0.2386], ["Si", 0.5027, 0.5, 0.2386], ["Ge", 0.7472, 0.75, 0.2386], ["Si", 0.1223, 0.375, 0.1988], ["Ge", 0.3778, 0.125, 0.1988], ["Si", 0.1223, 0.875, 0.1988], ["Ge", 0.3778, 0.625, 0.1988], ["Si", 0.6223, 0.375, 0.1988], ["Ge", 0.8778, 0.125, 0.1988], ["Si", 0.6223, 0.875, 0.1988], ["Ge", 0.8778, 0.625, 0.1988], ["Si", 0.0027, 0.25, 0.159], ["Ge", 0.2472, 0.0, 0.159], ["Si", 0.0027, 0.75, 0.159], ["Ge", 0.2472, 0.5, 0.159], ["Si", 0.5027, 0.25, 0.159], ["Ge", 0.7472, 0.0, 0.159], ["Si", 0.5027, 0.75, 0.159], ["Ge", 0.7472, 0.5, 0.159], ["Si", 0.1223, 0.125, 0.1193], ["Ge", 0.3778, 0.375, 0.1193], ["Si", 0.1223, 0.625, 0.1193], ["Ge", 0.3778, 0.875, 0.1193], ["Si", 0.6223, 0.125, 0.1193], ["Ge", 0.8778, 0.375, 0.1193], ["Si", 0.6223, 0.625, 0.1193], ["Ge", 0.8778, 0.875, 0.1193], ["Si", 0.9996, 0.9994, 0.0797], ["Ge", 0.2485, 0.2457, 0.0805], ["Si", 0.0003, 0.5024, 0.079], ["Ge", 0.2461, 0.7497, 0.0785], ["Si", 0.5037, 0.9993, 0.0785], ["Ge", 0.7443, 0.2501, 0.0779], ["Si", 0.5035, 0.4999, 0.0798], ["Ge", 0.7496, 0.7492, 0.0794], ["Si", 0.1163, 0.3666, 0.0424], ["Ge", 0.3781, 0.1232, 0.0388], ["Si", 0.1112, 0.8692, 0.039], ["Ge", 0.3851, 0.6286, 0.04], ["Si", 0.6145, 0.3735, 0.0374], ["Ge", 0.8732, 0.1196, 0.0391], ["Si", 0.624, 0.8719, 0.039], ["Ge", 0.8818, 0.6311, 0.0376], ["Si", 0.018, 0.2229, 0.0023], ["Ge", 0.2275, 0.0087, 0.0023], ["Si", 0.9748, 0.7754, 0.9941], ["Ge", 0.2614, 0.4805, 0.0078], ["Si", 0.4662, 0.2718, 0.9982], ["Ge", 0.7592, 0.9811, 0.9966], ["Si", 0.5282, 0.7306, 0.9988], ["Ge", 0.7353, 0.5164, 0.0009], ["O", 0.5234, 0.6169, 0.8303], ["La", 0.9269, 0.9341, 0.7956], ["O", 0.2253, 0.2737, 0.5439], ["O", 0.2744, 0.6832, 0.5133], ["Ba", 0.6456, 0.0427, 0.7393], ["La", 0.0525, 0.7782, 0.6777], ["O", 0.5073, 0.6957, 0.5968], ["O", 0.6786, 0.4937, 0.6332], ["O", 0.6025, 0.183, 0.6788], ["O", 0.0187, 0.547, 0.4414], ["O", 0.2642, 0.7974, 0.679], ["La", 0.4809, 0.4409, 0.7782], ["O", 0.8696, 0.0942, 0.7505], ["Ba", 0.1456, 0.3136, 0.8176], ["Ba", 0.7833, 0.5091, 0.8358], ["O", 0.7263, 0.7706, 0.8787], ["O", 0.8826, 0.383, 0.4148], ["O", 0.5953, 0.4306, 0.9013], ["La", 0.7641, 0.0104, 0.8807], ["O", 0.4116, 0.9715, 0.802], ["La", 0.7103, 0.2806, 0.9294], ["O", 0.4424, 0.8382, 0.8784], ["O", 0.9594, 0.2686, 0.963], ["O", 0.1979, 0.5428, 0.9667], ["O", 0.8436, 0.1733, 0.5971], ["La", 0.589, 0.5091, 0.5743], ["O", 0.9368, 0.7265, 0.8156], ["La", 0.3788, 0.363, 0.9052], ["Ba", 0.2544, 0.0024, 0.638], ["Ba", 0.099, 0.1311, 0.4883], ["La", 0.2451, 0.5003, 0.5447], ["O", 0.1201, 0.1172, 0.4103], ["O", 0.8737, 0.8738, 0.981], ["O", 0.4714, 0.786, 0.9601], ["O", 0.0051, 0.7491, 0.5267], ["O", 0.9024, 0.2432, 0.5156], ["O", 0.5452, 0.8208, 0.7481], ["La", 0.1828, 0.8309, 0.554], ["La", 0.5661, 0.8234, 0.8175], ["La", 0.0275, 0.2667, 0.5725], ["O", 0.3638, 0.3716, 0.986], ["O", 0.5001, 0.2334, 0.7655], ["O", 0.1633, 0.3442, 0.8986], ["La", 0.0698, 0.6265, 0.7736], ["La", 0.395, 0.2366, 0.5799], ["Ba", 0.3541, 0.604, 0.6449], ["O", 0.3725, 0.9609, 0.5615], ["O", 0.0608, 0.277, 0.7289], ["O", 0.3013, 0.0558, 0.7119], ["O", 0.1229, 0.1276, 0.9884], ["La", 0.393, 0.9935, 0.4899], ["O", 0.3896, 0.3463, 0.839], ["O", 0.6254, 0.6298, 0.9829], ["O", 0.2357, 0.5064, 0.7932], ["La", 0.908, 0.9684, 0.6031], ["La", 0.8543, 0.3111, 0.7552], ["O", 0.5264, 0.8326, 0.5], ["O", 0.4558, 0.4783, 0.5083], ["La", 0.2324, 0.9322, 0.8388], ["O", 0.1663, 0.6415, 0.5919], ["O", 0.0281, 0.8466, 0.74], ["O", 0.696, 0.2805, 0.4499], ["O", 0.9613, 0.4403, 0.7932], ["La", 0.418, 0.2439, 0.6981], ["La", 0.0814, 0.0723, 0.7263], ["O", 0.0356, 0.9899, 0.6616], ["La", 0.8815, 0.4409, 0.4917], ["La", 0.7166, 0.1759, 0.5418], ["La", 0.4856, 0.3108, 0.469], ["La", 0.3435, 0.8668, 0.7407], ["O", 0.7099, 0.9808, 0.8152], ["O", 0.7773, 0.5242, 0.5395], ["O", 0.6082, 0.291, 0.5831], ["O", 0.2993, 0.2235, 0.447], ["O", 0.8101, 0.75, 0.4415], ["O", 0.8452, 0.2013, 0.8896], ["La", 0.0237, 0.4587, 0.9352], ["La", 0.456, 0.0016, 0.9218], ["O", 0.9761, 0.4091, 0.6172], ["La", 0.9468, 0.6017, 0.5807], ["O", 0.5458, 0.0364, 0.4356], ["O", 0.5052, 0.1582, 0.5154], ["O", 0.2633, 0.9557, 0.956], ["O", 0.0325, 0.7225, 0.9553], ["La", 0.2589, 0.7306, 0.9383], ["O", 0.3848, 0.883, 0.4132], ["O", 0.0549, 0.5884, 0.7069], ["O", 0.5045, 0.2177, 0.9571], ["O", 0.5841, 0.1233, 0.8844], ["O", 0.7324, 0.9709, 0.5522], ["O", 0.1942, 0.9251, 0.4921], ["O", 0.9458, 0.5426, 0.8852], ["O", 0.9697, 0.9633, 0.4398], ["La", 0.4732, 0.1528, 0.8282], ["O", 0.4422, 0.4743, 0.4269], ["O", 0.3853, 0.4427, 0.5904], ["O", 0.7987, 0.4654, 0.9585], ["O", 0.2413, 0.7023, 0.4346], ["O", 0.8444, 0.3875, 0.6948], ["O", 0.31, 0.2205, 0.6401], ["Ba", 0.7364, 0.9351, 0.4721], ["O", 0.6876, 0.4488, 0.7688], ["La", 0.4245, 0.655, 0.4726], ["La", 0.7368, 0.2986, 0.6413], ["Ba", 0.6726, 0.5633, 0.7025], ["La", 0.9512, 0.7472, 0.8829], ["O", 0.6171, 0.6204, 0.4115], ["La", 0.5764, 0.6448, 0.9048], ["La", 0.0466, 0.4083, 0.6794], ["O", 0.1149, 0.0472, 0.7952], ["O", 0.0329, 0.4578, 0.5356], ["O", 0.4559, 0.4566, 0.7112], ["O", 0.9218, 0.7683, 0.6225], ["O", 0.3719, 0.5773, 0.9061], ["O", 0.3193, 0.0919, 0.8775], ["Ba", 0.076, 0.1294, 0.9096], ["La", 0.5512, 0.8616, 0.5662], ["O", 0.2512, 0.7681, 0.7949], ["La", 0.0575, 0.761, 0.4652], ["La", 0.3127, 0.6218, 0.8413], ["O", 0.1756, 0.7529, 0.8798], ["O", 0.7032, 0.0328, 0.9527], ["O", 0.9692, 0.9551, 0.8648], ["O", 0.075, 0.0234, 0.5728]]}, "definitions": "The barrier for holes is the channel's valence edge less the insulator's, and that for electrons is the insulator's conduction edge less the channel's. By our own rule, the glass's valence edge passes over one filled level for every 20 anions, which in oxides usually puts it 0.2 to 0.7 eV under the highest, and with nitrogen can put it further. Its conduction edge passes over up to as many empty levels that are spread over fewer than ten atoms.", "run_times": ["r²SCAN and HSE06 on the channel's crystal in our DFT code (8 atoms): 40 s on 16 vCPUs (AMD EPYC).", "melt, quench and vibrations of the glass with PET-MAD, 6 runs (96 atoms): 1,049 to 1,125 s each on 4 vCPUs (Intel Xeon).", "r²SCAN relaxation of the glass in our DFT code, 6 runs (96 atoms): 147 to 1,349 s each on 16 vCPUs (AMD EPYC, Intel Xeon).", "levels of the glass in our DFT code, once with HSE06 and twice with dielectric-dependent PBE0, 6 runs (96 atoms): 417 to 1,288 s each on 16 vCPUs (AMD EPYC, Intel Xeon).", "melt and quench of the insulator on the channel with PET-MAD, 10 runs (212 atoms): 478 to 1,056 s each on 16 vCPUs (AMD EPYC, Intel Xeon).", "r²SCAN relaxation of the stack in our DFT code, 10 runs (212 atoms): 218 to 585 s each on 16 vCPUs (AMD EPYC, Intel Xeon)."]}